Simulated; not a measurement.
{"formula": "Cr5Si3", "space_group": "I4/mcm", "property": "vacancy", "of": {"defect": "Si vacancy", "site": ["Si", "4a", 0, 0, 0.25], "charge": 0}, "method": {"name": "r²SCAN supercell, relaxed in a fixed cell", "program": "dft", "known_error": "In 25 pure metals the vacancy's energy was 0.3 eV from the measured one on average and up to 1.1 eV off; no alloy or metallic compound was checked, and of magnetic compounds only two oxides, whose O vacancies were 0.3 and 0.9 eV too high."}, "notes": ["It is in an antiferromagnetic supercell of 64 atoms that repeats every 9.3 Å.", "In the compound the chemical potential of Si is at most its element's, and wherever it is lower, the vacancy costs less by as much.", "An element's sites are numbered in the order in which the structure lists them.", "The remaining notes are on the crystal's structure and ground state.", "A real form can lie above another if it is made at high pressure or temperature. DFT can also misrank two forms, as r²SCAN puts rutile above anatase, and hcp Co above bcc.", "r²SCAN puts the magnetic metals Cr, Fe and Co too low in energy beside many of their compounds, so one that has been made can seem unstable, most of all where that element is among its competing phases.", "r²SCAN can give a metal moments that are too large, or that the real one lacks, and can choose the wrong order."], "caution": "The crystal's structure or ground state is in some doubt; see the notes after the results.", "values": {"formation_energy_with_its_atom_put_in_its_element_eV": 0.96, "the_same_with_no_atom_moved_eV": 1.2, "element_as": "Si (space group Fd-3m)", "change_of_net_moment_muB": 0.0}, "structure": {"cell": {"a": 9.172, "c": 4.637}, "sites": [["Cr", "4b", 0, 0.5, 0.25], ["Cr", "16k", 0.078, 0.2262, 0], ["Si", "4a", 0, 0, 0.25], ["Si", "8h", 0.1647, 0.6647, 0]], "relaxed_in": "r²SCAN", "starting_structure": "a measured one from the Crystallography Open Database"}, "ground_state": {"method": "r²SCAN", "program": "dft", "energy_above_hull_meV_per_atom": 26, "magnetic_order": "antiferromagnetic"}, "notes_on_the_results": {"notes": ["Of the sites that DFT relaxed, the cheapest is Si1.", "Relaxing moves the nearest atoms: 2 Si by 0.09 Å inwards on average; 8 Cr by 0.02 Å inwards on average.", "A learned potential (PET-OMat) gave DFT its first guess, and found no other low minimum by pushing the atoms around this vacancy. A further site was relaxed only with that potential, which puts Si2 higher, though it can misrank them.", "The remaining notes are on the crystal's structure and ground state.", "The crystal lies 26 meV per atom above another structure of this formula, one built by analogy with a form of Mn₅Si₃, in space group P6_3/mcm.", "In its magnetic order, a distortion strains the crystal by up to 0.6% and shifts atoms by up to 0.04 Å, which is averaged out in the structure that is given."]}, "run_times": {"this_property": ["The learned potential PET-OMat, relaxations of a supercell with a vacancy (63 atoms, 2 defect positions): 39 s on 16 vCPUs (AMD EPYC).", "r²SCAN relaxation in a fixed cell, 2 runs (3×3×3 k-mesh, spin-polarised): 2.5 min (63 atoms, 5 steps) and 2.7 min (64 atoms, 6 steps) on 16 vCPUs (AMD EPYC).", "r²SCAN single point, 4 runs (spin-polarised): from 10 s (16 atoms, 108 k-points) to 7.0 min (63 atoms, 240 k-points) on 16 vCPUs (AMD EPYC), summing to 12 min.", "Together these used 4.7 vCPU-hours.", "Its runs, timed or not, include those on the perfect crystal, but not any shared ones behind its element's energy."]}}